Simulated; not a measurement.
{"material": "amorphous Sb₃₄Te₃₆S₃₀", "family": "selector and phase-change alloys", "design": {"base": "Sb", "second": "S", "second_percent": 30, "third": "Te", "third_percent": 36, "fourth": null, "fourth_percent": 0}, "nominal_atomic_percent": {"S": 30.0, "Sb": 34.0, "Te": 36.0}, "method": "One cell of this glass, which learned potentials quenched from the melt and DFT then relaxed. One cell's values scatter about the glass's. The melts were cooled under a load, which was chosen to bring six trial glasses near their measured densities. So fast a quench leaves more disorder than a real glass has, and the composition may really crystallise or unmix. VASP then calculated the cells in r²SCAN+rVV10 at one k-point, without spin. A cell counts as relaxed if no force is over 0.15 eV/Å. A learned potential proposes how the ions follow a strain or a field, and directions in which it slides are pinned. That can leave one cell's modulus a fifth too high. The moduli are Voigt's averages, an upper bound. Neighbours are counted within 0.4 Å of the sum of their covalent radii but not across four-membered rings, and their means are over the atoms. The mean bond length averages each kind of bond's median. The formation energy is from the elements' crystals and molecules, whose runs had their own cutoff and k-meshes, with no correction. The electrons' responses are plain r²SCAN's. The spectrum is of independent electrons on a finer mesh, with the empty bands raised by HSE06's shift. Tauc's line is fitted where α is 100,000 to 400,000 per cm. The index is at 1550 nm, from that spectrum alone. The index leaves out the defects' absorption, below the Tauc gap or under 0.25 eV in r²SCAN. A nearly gapless cell's index can be a fifth from the others'.", "check_against_measurements": {"summary": "Against measurements on chalcogenide films and glasses, this method's mean error, and its root-mean-square error in a change, were: density 3% low and 4% (32 cases, and 1 with no value); Young's modulus 14% low and 20% (32 cases); index 7% high and 11% (18 cases); dielectric constant κ 4% high and 24% (8 cases, and 2 with no value); Tauc gap 22% low and 29% (27 cases). Over amorphous materials of all sorts, they were 1% high and 2% for 50 bond lengths, and 1% high and 13% for 53 coordination numbers. Between like materials the Tauc gap did no better than predicting no change. There were too few cases to judge dielectric constant κ. No formation energy or thermal conductivity was compared.", "properties": {"density": {"bar": "met", "least_change_taken_as_resolved": "10%"}, "Young's modulus": {"bar": "missed, with an error in a change of 20%, against a bar of 13% and 44% for predicting no change", "least_change_taken_as_resolved": "22%"}, "refractive index": {"bar": "missed, with an error in a change of 11%, against a bar of 3.5% and 22% for predicting no change", "least_change_taken_as_resolved": "13%"}, "mean bond length": {"bar": "missed, with an error in a change of 2.7% among films, against a bar of 2% and 22% for predicting no change", "least_change_taken_as_resolved": "4%"}, "mean coordination number": {"bar": "missed, with an error in a change of 13% (15% among films), against a bar of 10% and 69% for predicting no change", "least_change_taken_as_resolved": "17%"}}, "failed": {"Tauc gap, between like materials": "an error in a change of 29%, against a bar of 9% and 24% for predicting no change"}}, "atoms_in_the_cell": {"S": 30, "Sb": 34, "Te": 36}, "density_g_per_cm3": 5.195, "youngs_modulus_gpa": 20.218, "mean_coordination": 2.58, "mean_bond_length_angstrom": 2.707, "formation_energy_ev_per_atom": -0.096, "static_dielectric_constant": 51.494, "refractive_index": 4.032, "tauc_gap_ev": 0.971, "bulk_modulus_gpa": 18.164, "shear_modulus_gpa": 7.691, "electronic_dielectric_constant": 15.07, "hse06_gap_between_levels_at_gamma_ev": 1.014, "failures": [], "structure_from_the_learned_potential": {"cubic_cell_side_angstrom": 14.417, "positions_angstrom": {"S": [[4.544, 0.96, 7.644], [1.288, 11.678, 10.83], [12.134, 11.898, 10.113], [1.873, 4.507, 12.825], [7.25, 12.633, 2.668], [10.571, 7.484, 1.42], [12.863, 0.585, 0.212], [0.389, 3.247, 1.534], [11.237, 3.875, 1.826], [7.517, 11.551, 10.66], [4.101, 0.026, 4.084], [5.898, 12.599, 13.867], [7.133, 13.935, 6.018], [3.315, 0.809, 13.935], [13.943, 4.194, 4.43], [12.65, 3.601, 12.878], [6.435, 9.304, 3.038], [12.709, 6.164, 10.734], [2.978, 2.863, 10.1], [6.936, 1.644, 13.616], [4.873, 14.23, 10.966], [7.966, 10.807, 5.773], [10.952, 2.517, 5.304], [12.112, 0.603, 8.037], [12.089, 9.311, 12.696], [4.236, 9.949, 11.609], [0.075, 10.206, 7.986], [10.882, 6.184, 4.779], [7.594, 6.176, 2.941], [1.025, 8.109, 11.24]], "Sb": [[8.138, 5.201, 10.897], [0.896, 10.84, 5.761], [12.504, 6.344, 2.536], [2.377, 9.682, 9.859], [2.439, 1.83, 3.766], [1.119, 6.948, 5.149], [5.48, 5.578, 4.076], [9.767, 10.537, 11.783], [5.495, 0.814, 0.966], [12.641, 13.447, 12.492], [10.838, 6.991, 13.43], [6.233, 13.769, 8.479], [1.913, 5.284, 0.818], [3.685, 12.97, 12.815], [7.096, 13.975, 12.193], [0.78, 5.589, 9.722], [8.095, 10.735, 1.201], [10.929, 2.229, 14.099], [8.324, 8.465, 4.443], [12.671, 2.139, 9.979], [12.494, 2.326, 3.319], [12.46, 4.492, 6.389], [14.411, 12.569, 8.933], [4.079, 3.481, 12.209], [0.181, 2.295, 13.707], [9.355, 4.327, 4.024], [9.014, 2.357, 8.056], [9.393, 12.586, 4.429], [5.708, 1.4, 5.348], [10.567, 13.316, 8.867], [5.957, 11.363, 4.415], [6.062, 9.752, 9.965], [13.035, 8.566, 10.509], [4.591, 3.643, 8.373]], "Te": [[11.221, 9.171, 6.51], [9.783, 8.859, 8.936], [0.33, 0.423, 11.058], [13.404, 11.144, 0.768], [11.661, 11.906, 6.322], [10.574, 4.433, 9.201], [14.17, 7.024, 0.08], [3.047, 3.834, 5.921], [7.213, 2.575, 10.267], [8.424, 6.563, 7.752], [3.65, 6.416, 8.756], [7.787, 1.824, 2.858], [7.472, 4.049, 6.361], [4.783, 11.395, 7.922], [13.579, 8.672, 4.02], [10.436, 0.62, 11.457], [10.387, 10.463, 2.855], [0.19, 3.129, 8.064], [1.451, 13.947, 1.521], [13.974, 6.942, 7.534], [6.195, 5.74, 14.217], [2.237, 13.164, 6.796], [8.331, 8.358, 12.885], [9.662, 12.502, 13.91], [3.973, 7.496, 0.126], [5.096, 6.097, 11.407], [1.297, 9.671, 0.665], [6.222, 7.695, 6.349], [8.956, 4.563, 13.543], [3.572, 7.539, 2.894], [3.164, 11.817, 1.554], [10.083, 0.402, 2.323], [0.349, 0.329, 5.482], [4.48, 3.387, 2.008], [13.881, 12.751, 3.119], [2.99, 8.981, 5.975]]}}, "structure_relaxed_by_dft": {"cubic_cell_side_angstrom": 14.579, "positions_angstrom": {"S": [[4.538, 1.02, 7.579], [1.225, 11.838, 10.98], [12.313, 12.018, 10.195], [1.872, 4.524, 12.974], [7.545, 12.824, 2.664], [10.701, 7.596, 1.483], [12.979, 0.602, 0.216], [0.31, 3.365, 1.513], [11.296, 3.882, 1.783], [7.667, 11.644, 10.784], [4.185, 0.008, 3.989], [5.965, 12.682, 13.85], [7.238, 14.354, 5.924], [3.438, 0.774, 14.206], [13.946, 4.169, 4.468], [12.796, 3.631, 12.993], [6.551, 9.565, 3.315], [12.995, 6.183, 10.883], [2.942, 3.036, 10.105], [6.967, 1.458, 13.797], [4.856, 14.337, 11.024], [8.272, 11.191, 5.914], [10.876, 2.533, 5.278], [12.24, 0.624, 8.141], [12.25, 9.316, 12.839], [4.241, 10.381, 11.775], [0.165, 10.302, 8.155], [10.963, 6.262, 4.838], [7.582, 6.443, 3.267], [1.095, 8.232, 11.275]], "Sb": [[8.22, 5.217, 11.082], [1.022, 10.829, 5.89], [12.551, 6.374, 2.729], [2.326, 9.897, 9.927], [2.251, 1.428, 3.593], [1.132, 6.816, 5.11], [5.364, 5.976, 4.32], [9.895, 10.588, 11.951], [5.579, 0.203, 0.801], [12.807, 13.671, 12.708], [10.971, 7.005, 13.69], [6.313, 14.054, 8.279], [1.842, 5.298, 0.828], [3.682, 13.021, 12.812], [7.123, 14.174, 12.123], [0.657, 5.58, 9.777], [8.311, 10.833, 1.327], [10.998, 2.335, 14.281], [8.421, 8.571, 4.629], [12.769, 2.149, 10.096], [12.373, 2.241, 3.324], [12.532, 4.52, 6.44], [14.518, 12.735, 9.079], [4.066, 3.487, 12.249], [0.14, 2.344, 13.854], [9.305, 4.364, 4.106], [9.016, 2.411, 8.204], [9.773, 12.74, 4.556], [5.663, 1.594, 5.235], [10.712, 13.517, 9.049], [6.258, 11.711, 4.546], [6.046, 10.003, 10.121], [13.236, 8.626, 10.644], [4.577, 3.774, 8.353]], "Te": [[11.572, 9.267, 6.566], [10.091, 8.978, 9.025], [0.321, 0.438, 11.189], [13.6, 11.199, 0.629], [11.978, 11.999, 6.378], [10.652, 4.387, 9.361], [14.362, 7.127, 0.116], [3.038, 3.905, 5.945], [7.193, 2.626, 10.399], [8.714, 6.743, 7.956], [4.029, 6.635, 9.042], [7.752, 1.982, 2.718], [7.543, 4.144, 6.472], [4.924, 11.564, 7.92], [13.788, 8.71, 4.03], [10.529, 0.531, 11.555], [10.629, 10.597, 2.948], [0.099, 3.154, 8.152], [1.44, 13.961, 1.454], [14.095, 6.933, 7.504], [5.851, 5.409, 0.269], [2.403, 13.195, 6.758], [8.517, 8.346, 13.033], [9.687, 12.593, 14.063], [4.034, 7.577, 0.157], [5.131, 6.117, 11.537], [1.301, 9.604, 0.599], [6.544, 8.075, 6.758], [8.978, 4.631, 13.774], [3.551, 7.899, 2.941], [3.288, 11.931, 1.501], [10.077, 0.516, 2.186], [0.498, 0.286, 5.534], [4.742, 3.903, 2.311], [14.04, 12.65, 2.997], [3.005, 8.784, 6.13]]}}, "run_times": ["melt and quench on a learned NEP in LAMMPS, and an anneal on PET-MAD-S 1.6, 6 runs (100 atoms): 903 to 1,024 s each on 4 vCPUs (AMD EPYC).", "r²SCAN+rVV10 relaxation in VASP, 6 runs (100 atoms): 1,187 to 2,370 s each on 16 vCPUs (AMD EPYC, Intel Xeon).", "r²SCAN response to a field in VASP, with no result: 3,949 s on 16 vCPUs (Intel Xeon).", "r²SCAN+rVV10 elastic constants in VASP, 6 runs (100 atoms): 1,019 to 1,588 s each on 16 vCPUs (AMD EPYC, Intel Xeon).", "HSE06 levels in VASP, 4 runs (100 atoms): 169 to 286 s each on 16 vCPUs (AMD EPYC).", "r²SCAN optical spectrum in VASP, 4 runs (100 atoms): 655 to 987 s each on 16 vCPUs (AMD EPYC).", "r²SCAN response to a field in VASP, 3 runs (100 atoms): 1,729 to 3,019 s each on 16 vCPUs (AMD EPYC, Intel Xeon).", "r²SCAN+rVV10 force constants in VASP, 3 runs (100 atoms): 792 to 1,407 s each on 16 vCPUs (AMD EPYC)."]}